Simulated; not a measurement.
{"film": "Ir", "face": "Ir(111)", "precursor": "IrF6", "co_reactants": ["chd"], "abbreviations": {"chd": "1,3-cyclohexadiene, C6H8", "C6H6": "benzene, C6H6"}, "about": "A calculated cycle of thermal atomic layer deposition (ALD), in growth on one face of the film itself, so it says nothing of nucleation on another material. Its values are calculated, and use a measurement only where they say so. The precursor and the process may never have been tried, and volatility wasn't calculated. * marks an adsorbed species, (g) a gas and (s) a solid. Formulas show which atoms are joined, and no multiple bonds.", "caveat": "In rev-vdW-DF2's tests of this slab with Cl, CO and an adatom, a finer k-mesh than the energies' moved an energy of adsorption by up to 0.02 eV (1.0%), a wider cell (where the site was the same) by 0.05 eV (2.3%), and more held layers by 0.06 eV (2.9%), where the percentages are of those energies' mean size.", "series": ["Thermal ALD on Ir(111) with chd, in which the metal's precursor changes", "Thermal ALD on Ir(111) from IrF6, in which the co-reactant changes", "Thermal ALD from IrF6 and chd, in which the film or its face changes"], "conditions": "IrF6 at 10 Pa for 2 s, then chd at 100 Pa for 10 s, each followed by 5 s in vacuum.", "method": {"slab": "The slab was cut from the crystal at rev-vdW-DF2's lattice (a = 3.859 Å), and is 11.1 Å thick, with its lowest 67% of atoms held.", "dft": "Plane-wave PAW DFT in our DFT code. Each adsorbed fragment and each step was calculated alone on a slab about 11 to 14 Å wide. Learned potentials proposed poses and paths, and rev-vdW-DF2 gave the structures and the adsorbates' harmonic vibrations. r²SCAN+rVV10, optB88-vdW and RPBE are single points on those. optB88-vdW is close kin to rev-vdW-DF2, so their agreement shows little. RPBE has no dispersion, and can leave a molecule unbound on those structures, which acts as a false barrier to its landing, so its kinetics means little for bulky precursors.", "network": "The steps were listed by rule: the loss of each ligand, the scissions of small fragments, chosen transfers of H and of ligands, and the ways to volatile products. A step outside that list may be faster. A metal complex or silane that any of our cycles doses is taken only in the pose in which it lands, even where a step makes it on the face. Some have a form that is lower by 0.2 to about 2 eV, so such a step can be far too slow. A larger ligand breaks down only by the one or two routes that a rough search with the learned potential PET-MAD found easiest, and takes H in one order. That choice matters: for one Ru precursor, adding other cycles' carbon fragments cut the growth 7 to 600 times, and the precursor's own deposition thousands of times.", "rates": "Harmonic transition-state theory, on the adsorbates' own modes less a saddle's lowest, with those under 50 cm⁻¹ raised to that, and ideal gases with their full entropy. There's no tunnelling, and equivalent paths count once. Diffusion and a molecule's landing in its adsorbed state are assumed to have no barrier. An atom joins or leaves a solid, with no barrier, as a bare adatom. On a flat face a lone one usually lies well above the solid, so the last ligand may leave more easily at a real step or island. A metal atom can also do so with one of the face's O, as at a kink, and in a further run with one halogen. Either can give etching, which may or may not be real. Where DFT's layers of a compound film's own elements, or of Al or Zn, gather into islands, atoms also pass straight between those and the solids, which can speed etching as well as growth, though a step's values are a lone adatom's. Other atoms first have to leave theirs.", "simulation": "Our own mean-field rate equations, with 15 sites a nm² and nothing fitted to measurements, ran from the clean face for up to 100 cycles. Residues can go on building up for thousands, so even a growth that isn't marked as still changing may later fall, or stop. By-products never return, one with a metal, Si or B but no C or H leaves no faster than its vapour pressure in that functional allows (where it isn't also a reactant, and the calculated solids and 100 Pa of O2 can make it up; RPBE's is often many powers of ten above the others', and can give false etching), and the face keeps its structure. In a cycle, residues stay on top and block the face, and a solid that their chemical potentials favour is only noted. The precursor was also run by itself, on the steps that all its cycles on this face share, and once more with its metal's carbides, nitrides, oxides and phosphides free to grow and one atomic layer of the film within reach. Any carbon of its own can also become graphite, with no barrier, in a third such run, and in no other. In those three its own O, and its N except on a nitride, are crowded as its other fragments are. No other solid has a surface of its own, so the model can miss the growth of an oxide that ends a real window. The cycles ended sooner only where they repeated exactly, or were very slow to integrate. Any others are marked as still changing if their deposit varied by over 5% plus 0.005 atoms a nm² in the last 30, unless they swing. A swing's mean can depend on the time steps. Bare foreign adatoms that are under 1e-20 a site name no solid, unless the face also holds islands of them, or bare carbon chains.", "crowding": "A fragment's binding weakens as in DFT's layers of it, or of one with the same two or more atoms other than H, and steeply beyond the densest, which a small cell can make too sharp for a large ligand. Any other, and NH3, is raised by the layer's spreading pressure times its van der Waals footprint, and if it's volatile by at most its binding. Any attraction in DFT's layers is left out, unless single atoms gather into islands. A gas with a calculated vapour pressure counts as volatile above 1e-4 Pa, a sharp switch that can itself start or stop the growth. Only this cycle's own layers lend their curves, so another cycle on this face may crowd the same fragment differently. A molecule that may lie on top of the layer takes almost no room, so one that evaporates slowly can pile up past a layer. A metal complex's saddle is raised as its reactants are, and any other by the mean of its two sides. There are no hydrogen bonds between unlike species, so NH3 and H2O are hindered too much. In 5678 of our rev-vdW-DF2 calculations of a fragment or a saddle in a layer of another, made after this rule was chosen, the mean rise was 0.52 eV, and 0.80 eV by this rule, whose mean error was 0.50 eV (77% of the rises' mean size). 40% of those layers were of O, CO, Cl or F, and 75% on pure metals. A full layer can jam, since a step's products need their whole size in it, which can give a false lack of growth. Growth can be very sensitive to those sizes: making one residue 7% smaller cut one cycle's a hundredfold, and giving fragments that differ only in H their own sizes, in place of one, moved some onsets by over 200 K, in several functionals alike. The model also assumes that H crowds only H, that bare metal atoms crowd only each other, that a co-reactant's own O, N, halogen, Si, B, Al or Zn species crowd only each other (but for O beside a halide or oxide precursor), and that all the rest crowd each other. In DFT's layers those groups do crowd each other. The assumption stands in for a real layer's defects and for reactions on top of it, so the groups' amounts can add up to more than a real face holds. One further run has a single group. Where a layer was calculated in two cells, and its lone fragment binds more strongly in the wider one than in the narrower, that gain is left out, as is any smaller repulsion."}, "checks_against_measurements": ["This model missed our pass mark against published processes (70% of each outcome right, and temperatures within 50 K, better than guessing their median and 75% in order). So did an earlier version, whose cases guided its changes. It ran at its own doses, on flat faces, and is fitted to no case, but wasn't built blind to any. Growth counted, self-limited or not, at any temperature that the paper tried, unless one foreign solid stayed favoured. The figures are rev-vdW-DF2's. Its new cases are too few for a pass. Of 6 processes that grew the metal, it grew it in 3, but all of those are just old cases with one more dose. In 6 that grew an oxide or a nitride, it grew no metal, but nothing else either. For 7 precursors, its temperatures of decomposition were a mean 219 K from the published ones (42% of the absolute temperature; +162 K with its sign), or 120 K (23%; +40 K) if their carbon can become graphite, against 85 K for guessing their median. Many of the published ones are only upper bounds, and one is disputed. On the old cases, which are no test of the changes, it grew the metal in 19 of the 24 that did (RPBE in 4, and rev-vdW-DF2 in 2 if every adsorbate crowds every other), and wrongly in 3 of the 11 that didn't. It was off by 78 K (16%; +58 K) in 18 lowest reported temperatures of growth, against 47 K for guessing, and by 267 K (50%; +255 K) in 8 of decomposition, or 126 K (24%; +37 K) with graphite, against 86 K. Temperatures outside 50 to 650 °C count as those ends, and without graphite 9 of the 15 precursors didn't decompose below 650 °C. Most of the processes that grew the metal burn the ligands of Ru, Rh or Ir, and none confirms the model's growth from a chloride, or of a silicide or an aluminide.", "Against the tabulated enthalpies of 26 whole reactions of 12 precursors (halides, carbonyls and RuO₄), for each molecule of precursor, the mean absolute error was 1.57 eV (47% of the mean size) in rev-vdW-DF2, 1.59 (47%) in r²SCAN+rVV10, 1.94 (57%) in optB88-vdW and 1.76 (52%) in RPBE. Every one was too far uphill in every method, so the methods' spread doesn't show this error. VASP repeated three of them in all but RPBE, and was a further 0.05 to 0.36 eV uphill (2% to 13% of the error). In rev-vdW-DF2, 93 differences between them of over 0.3 eV (5.1 on average) were 15% off, and 95% had the right sign. So rev-vdW-DF2 missed our pass mark (0.5 eV and 15%). For 3 that burn two precursors' ligands, the mean absolute error was 5.53 eV (8.9% of the mean size) in rev-vdW-DF2, 4.46 (7.1%) in r²SCAN+rVV10, 5.67 (9.1%) in optB88-vdW and 4.88 (7.8%) in RPBE. So rev-vdW-DF2 missed our pass mark (the same).", "Against 15 barriers of small molecules on Ru, Rh, Ir and NiAl, derived from measurements (three are those of functionals that match molecular beams, one of them RPBE), the mean absolute error was 0.41 eV (46% of the mean size) in rev-vdW-DF2, 0.50 (55%) in r²SCAN+rVV10, 0.35 (39%) in optB88-vdW and 0.16 (18%) in RPBE. On average rev-vdW-DF2 put the 7 from the gas 0.56 eV (77%) too low, the 5 splittings on the surface 0.29 eV (31%) too low and the 3 recombinations 0.28 eV (22%) too high. In rev-vdW-DF2, 29 differences between them of over 0.2 eV (0.87 on average) were 58% off, and 86% had the right sign. So rev-vdW-DF2 missed our pass mark (0.2 eV and 25%, with differences under 50% off and 85% right in sign). RPBE met it. Trends between faces are barely tested. No measured case had a halogen, a precursor or a large ligand, or was on Mo or a silicide.", "Against 9 binding energies of H, O and small molecules on Ru, Rh and Ir, derived from measurements, the mean absolute error was 0.33 eV (29% of the mean size) in rev-vdW-DF2, 0.49 (43%) in r²SCAN+rVV10, 0.33 (29%) in optB88-vdW and 0.29 (25%) in RPBE. In rev-vdW-DF2, all of them were too strong. RPBE's error is mostly that of NH₃ and two alkanes, which it binds too weakly or not at all. In rev-vdW-DF2, 7 differences between them of over 0.2 eV (0.61 on average) were 25% off, and 100% had the right sign. So rev-vdW-DF2 missed our pass mark (0.2 eV and 25%, with differences under 50% off and 85% right in sign). Trends between faces are barely tested. No measured case had a halogen, a precursor or a large ligand, or was on Mo or a compound."], "this_network": {"fragments": 56, "steps": {"with a saddle": 65, "with an estimated top": 2, "dropped, since a fragment of theirs falls apart by itself": 1}, "layers": 7}, "how_steps_are_given": "Each functional's list is the reaction energy and the barrier (electronic, in eV), and log10 of the rate constant per second at 200, 300 and 400 °C. All are for the bare face, and count from reactants that lie apart, so crowding changes them. A rate is the constant times each reactant's coverage, and a landing's is for one site at its dose's pressure. The bonds and the prefactor are rev-vdW-DF2's, and the prefactor goes with the electronic barrier at 300 °C. The lists of fastest steps rank only scissions, chosen transfers and desorption, and not additions or most other reverse steps, which may be faster.", "cycle": {"simulation": "rev-vdW-DF2's at 400 °C", "outcome": "no growth of Ir, with solid IrF3 favoured", "route": "A closed route for one unit of film, which doesn't run at any useful rate. It's pieced together from the commonest steps in any of that simulation's cycles, with a preference for taking up a co-reactant and for ordinary by-products.", "net": {"reaction": "IrF6(g) + 3 chd(g) → Ir(s) + 3 C6H6(g) + 6 HF(g)", "electronic energy, and free energy at 200, 300 and 400 °C with each gas at 1 bar, in eV": {"rev-vdW-DF2": [-6.56, -9.97, -10.63, -11.3], "r²SCAN+rVV10": [-6.29, -9.7, -10.36, -11.03], "optB88-vdW": [-6.27, -9.68, -10.34, -11.01], "RPBE": [-6.75, -10.16, -10.83, -11.5]}, "agreement": "The functionals agree on the sign at 300 °C, where they differ by up to 0.49 eV, or 5% of its mean size.", "by_other_methods": {"about": "Enthalpy at 298 K, partly from measurement. The gases and the solid's free atoms are in each method, in Gaussians, with rev-vdW-DF2's vibrations. The atoms condense by their elements' measured enthalpies of sublimation (CRC Handbook, 2000), and a compound forms from its elements in rev-vdW-DF2. It has no spin–orbit coupling, whose lowering of a heavy atom would put deposition further downhill. No rate or simulation uses it. Against the tabulated enthalpies of 12 reductions of gaseous halides and oxides by H₂, the mean absolute error was 0.46 eV (20% of the mean size) in ωB97M-V, 0.55 (23%) in ωB97M(2) and 0.35 (15%) in CCSD(T). So ωB97M-V missed our pass mark (0.5 eV and 15%). On the 26 reactions by which the slabs' methods were checked, the mean absolute error was 0.72 eV (21% of the mean size) in ωB97M-V, 0.85 (25%) in ωB97M(2) and 0.32 (9.4%) in CCSD(T). On the 3 that burn ligands, the mean absolute error was 1.68 eV (2.7% of the mean size) in ωB97M-V, 1.68 (2.7%) in ωB97M(2) and 0.32 (2.1%) in CCSD(T) (on the 1 that gave a value). No scored case had Rh or Ir.", "enthalpy_at_25_°C_eV": {"CCSD(T)": -8.56, "ωB97M-V": -8.19, "ωB97M(2)": -7.82}}}, "doses": [{"dose": "IrF6", "sum": "IrF6(g) → Ir(s) + 6 F*", "steps": [{"step": "IrF6(g) → IrF6*", "rev-vdW-DF2": [-2.34, 0.0, 3.7, 3.6, 3.6], "r²SCAN+rVV10": [-2.91, 0.0, 3.7, 3.6, 3.6], "optB88-vdW": [-2.52, 0.0, 3.7, 3.6, 3.6], "RPBE": [-1.21, 0.0, 3.7, 3.6, 3.6]}, {"step": "IrF6* → IrF5* + F*", "rev-vdW-DF2": [-0.72, 0.17, 10.6, 10.9, 11.2], "r²SCAN+rVV10": [-0.82, 0.16, 10.8, 11.1, 11.3], "optB88-vdW": [-0.66, 0.18, 10.5, 10.8, 11.1], "RPBE": [-0.29, 0.47, 7.4, 8.3, 8.9], "bonds_at_the_saddle": "Ir–F 2.58 Å", "log10_prefactor": 12.4}, {"step": "IrF5* → IrF4* + F*", "note": "In DFT further bonds parted beyond its top.", "rev-vdW-DF2": [-0.33, 0.43, 8.4, 9.2, 9.8], "r²SCAN+rVV10": [-0.21, 0.5, 7.7, 8.6, 9.3], "optB88-vdW": [-0.36, 0.43, 8.4, 9.2, 9.8], "RPBE": [-0.42, 0.43, 8.4, 9.2, 9.8], "bonds_at_the_saddle": "Ir–F 2.54 Å", "log10_prefactor": 13.0}, {"step": "IrF4* → IrF3* + F*", "rev-vdW-DF2": [-0.56, 0.3, 9.2, 9.8, 10.1], "r²SCAN+rVV10": [-0.58, 0.27, 9.5, 10.0, 10.4], "optB88-vdW": [-0.51, 0.33, 8.9, 9.5, 9.9], "RPBE": [-0.63, 0.32, 8.9, 9.5, 9.9], "bonds_at_the_saddle": "Ir–F 2.14 Å", "log10_prefactor": 12.4}, {"step": "IrF3* → IrF2* + F*", "rev-vdW-DF2": [0.24, 0.56, 7.6, 8.6, 9.3], "r²SCAN+rVV10": [0.44, 0.71, 5.9, 7.2, 8.2], "optB88-vdW": [0.26, 0.57, 7.5, 8.5, 9.3], "RPBE": [0.02, 0.43, 9.0, 9.8, 10.3], "bonds_at_the_saddle": "Ir–F 2.69 Å", "log10_prefactor": 13.5}, {"step": "IrF2* → IrF* + F*", "rev-vdW-DF2": [-0.33, 0.14, 10.7, 10.9, 11.1], "r²SCAN+rVV10": [-0.38, 0.14, 10.7, 11.0, 11.2], "optB88-vdW": [-0.32, 0.13, 10.8, 11.0, 11.2], "RPBE": [-0.25, 0.22, 9.9, 10.3, 10.6], "bonds_at_the_saddle": "Ir–F 2.04 Å", "log10_prefactor": 12.2}, {"step": "IrF* → Ir* + F*", "rev-vdW-DF2": [1.38, 1.38, -1.9, 0.6, 2.4], "r²SCAN+rVV10": [1.44, 1.44, -2.5, 0.1, 2.0], "optB88-vdW": [1.34, 1.34, -1.3, 1.3, 2.9], "RPBE": [1.51, 1.51, -3.3, -0.6, 1.4], "bonds_at_the_saddle": "Ir–F 2.14 Å", "log10_prefactor": 12.8}, {"step": "Ir* → Ir(s)", "reaction_energy_eV": {"rev-vdW-DF2": -1.83, "r²SCAN+rVV10": -1.93, "optB88-vdW": -1.73, "RPBE": -1.72}}]}, {"dose": "chd", "sum": "3 chd(g) + 6 F* → 3 C6H6(g) + 6 HF(g)", "steps": [{"step": "chd(g) → chd*", "times": "3", "rev-vdW-DF2": [-2.53, 0.0, 5.0, 4.9, 4.9], "r²SCAN+rVV10": [-2.96, 0.0, 5.0, 4.9, 4.9], "optB88-vdW": [-2.38, 0.0, 5.0, 4.9, 4.9], "RPBE": [-0.81, 0.0, 5.0, 4.9, 4.9]}, {"step": "chd* → cyclo[CH2CHCHCHCHCH]* + H*", "times": "3", "rev-vdW-DF2": [-0.48, 0.44, 9.2, 9.8, 10.3], "r²SCAN+rVV10": [-0.6, 0.4, 9.6, 10.2, 10.6], "optB88-vdW": [-0.42, 0.53, 8.2, 9.0, 9.6], "RPBE": [-0.35, 0.56, 7.9, 8.8, 9.4], "bonds_at_the_saddle": "C–H 1.48 Å", "log10_prefactor": 13.7}, {"step": "cyclo[CH2CHCHCHCHCH]* → C6H6* + H*", "times": "3", "rev-vdW-DF2": [-0.47, 0.44, 9.3, 9.9, 10.4], "r²SCAN+rVV10": [-0.54, 0.41, 9.6, 10.2, 10.6], "optB88-vdW": [-0.41, 0.54, 8.2, 9.0, 9.6], "RPBE": [-0.35, 0.55, 8.1, 9.0, 9.6], "bonds_at_the_saddle": "C–H 1.50 Å", "log10_prefactor": 13.8}, {"step": "C6H6* → C6H6(g)", "times": "3", "rev-vdW-DF2": [2.29, 2.29, -6.0, -1.8, 1.1], "r²SCAN+rVV10": [2.73, 2.73, -10.8, -5.8, -2.3], "optB88-vdW": [2.04, 2.04, -3.4, 0.3, 2.9], "RPBE": [0.5, 0.5, 13.0, 13.1, 13.1], "log10_prefactor": 18.3}, {"step": "F* + H* → HF*", "times": "6", "rev-vdW-DF2": [0.08, 0.58, 7.2, 8.2, 8.9], "r²SCAN+rVV10": [0.24, 0.68, 6.2, 7.3, 8.1], "optB88-vdW": [0.11, 0.63, 6.7, 7.8, 8.5], "RPBE": [-0.15, 0.62, 6.9, 7.9, 8.6], "bonds_at_the_saddle": "F–H 1.31 Å", "log10_prefactor": 13.3}, {"step": "HF* → HF(g)", "times": "6", "rev-vdW-DF2": [0.17, 0.17, 11.9, 12.1, 12.2], "r²SCAN+rVV10": [0.22, 0.22, 11.3, 11.6, 11.7], "optB88-vdW": [0.19, 0.19, 11.7, 11.9, 12.0], "RPBE": [0.03, 0.03, 13.0, 13.1, 13.1], "log10_prefactor": 13.5}]}]}, "competing_reactions": {"fastest_steps_of_each_reactant_and_ligand": {"IrF6*": [{"step": "IrF6* → IrF5* + F*", "values": "as above"}, {"step": "IrF6* + H* → IrF5* + HF*", "note": "Its top is the highest of several saddles.", "rev-vdW-DF2": [-0.64, 0.9, 3.7, 5.2, 6.3], "r²SCAN+rVV10": [-0.58, 1.02, 2.3, 4.1, 5.4], "optB88-vdW": [-0.56, 0.95, 3.1, 4.7, 5.9], "RPBE": [-0.44, 1.21, 0.3, 2.5, 4.0], "bonds_at_the_saddle": "Ir–F 2.13 Å, F–H 1.30 Å", "log10_prefactor": 13.1}, {"step": "IrF6* → IrF6(g)", "rev-vdW-DF2": [2.34, 2.34, -8.3, -4.1, -1.2], "r²SCAN+rVV10": [2.91, 2.91, -14.4, -9.1, -5.5], "optB88-vdW": [2.52, 2.52, -10.2, -5.7, -2.6], "RPBE": [1.21, 1.21, 3.7, 5.8, 7.3], "log10_prefactor": 16.5}], "chd*": [{"step": "chd* → cyclo[CH2CHCHCHCHCH]* + H*", "values": "as above"}, {"step": "chd* → chd(g)", "rev-vdW-DF2": [2.53, 2.53, -7.9, -3.2, 0.0], "r²SCAN+rVV10": [2.96, 2.96, -12.5, -7.0, -3.3], "optB88-vdW": [2.38, 2.38, -6.3, -1.9, 1.1], "RPBE": [0.81, 0.81, 10.5, 11.9, 12.9], "log10_prefactor": 19.0}]}, "the_precursor_alone": {"about": "One dose and purge of the precursor on the clean face at 400 °C, in rev-vdW-DF2's simulation.", "gases_given_off_less_taken_up_per_nm2": {"IrF6(g)": -7.8, "IrF4(g)": 7.7, "IrF5(g)": 0.0058}, "left_on_each_nm2": {"F*": 16}, "one_of_its_routes": "IrF6(g) → IrF4(g) + 2 F*", "steps": [{"step": "IrF6(g) → IrF6*", "values": "as above"}, {"step": "IrF6* → IrF5* + F*", "values": "as above"}, {"step": "IrF5* → IrF4* + F*", "values": "as above"}, {"step": "IrF4* → IrF4(g)", "rev-vdW-DF2": [2.69, 2.69, -10.9, -6.0, -2.7], "r²SCAN+rVV10": [2.98, 2.98, -13.9, -8.6, -4.8], "optB88-vdW": [2.75, 2.75, -11.5, -6.6, -3.1], "RPBE": [1.31, 1.31, 3.8, 6.1, 7.7], "log10_prefactor": 17.6}]}, "by_thermodynamics": {"about": "Each reactant's most favourable overall reaction by itself or with the film, whatever its rate, among the calculated solids and this network's gases, by rev-vdW-DF2's free energy at 300 °C.", "IrF6": "none", "chd": {"reaction": "chd(g) → 4 C(s) + 2 CH4(g)", "electronic energy, and free energy at 200, 300 and 400 °C with each gas at 1 bar, in eV": {"rev-vdW-DF2": [-2.61, -3.19, -3.29, -3.38], "r²SCAN+rVV10": [-2.76, -3.33, -3.44, -3.53], "optB88-vdW": [-2.65, -3.22, -3.32, -3.42], "RPBE": [-2.14, -2.71, -2.81, -2.91]}, "agreement": "The functionals agree on the sign at 300 °C, where they differ by up to 0.63 eV, or 20% of its mean size."}}, "decomposition_in_the_gas": {"method": "Single points in Gaussian bases in our DFT code, on PBE0-D3(BJ) structures, for the single steps that a search with the learned potential OrbMol-v2 found likeliest. Saddles have transition-state theory's rates, and bonds that break without one a ceiling, from rejoining at every collision. The rates are for 10 Pa of the vapour in 100 Pa of N2, and are forward ones alone, so less is lost where the products rejoin. Surfaces, chains and routes of several steps aren't counted, and can be far faster. Against 5 measured rates of silanes' and aluminium alkyls' eliminations at high pressure, the rates were off by a mean factor of 18.1 in ωB97M-V, 19.8 in PBE0-D3(BJ) and 86.0 in r²SCAN-D4. As free-energy barriers, in ωB97M-V, 8 differences between them of over 0.2 eV (0.68 on average) were 29% off, and 100% had the right sign. So ωB97M-V missed our pass mark (tenfold, with differences under 50% off and 85% right in sign). No transition metal's rate was checked, nor the slowing at low pressure. These rates aren't in the simulation.", "IrF6": {"fastest_at_400_°C": "IrF6 → IrF5 + F", "log10 of a ceiling on the calculated channels' forward rate per second at 200, 300 and 400 °C": {"ωB97M-V": [-12.5, -7.4, -4.0], "PBE0-D3(BJ)": [-14.9, -9.2, -5.4], "r²SCAN-D4": [-21.1, -14.2, -9.4], "ωB97M(2)": [-13.8, -8.3, -4.7], "CCSD(T)": [-13.4, -8.0, -4.5]}}, "chd": {"fastest_at_400_°C": "chd → cyclo[CH2CHCHCHCHCH] + H", "doubts": ["A molecule with a ring or a multiple bond often falls apart fastest by a shift of hydrogen, a retro-ene step or its ring's opening, which the total lacks."], "log10 of a ceiling on the calculated channels' forward rate per second at 200, 300 and 400 °C": {"ωB97M-V": [-17.9, -11.9, -7.6], "PBE0-D3(BJ)": [-15.8, -10.2, -6.2], "r²SCAN-D4": [-14.8, -9.3, -5.4], "ωB97M(2)": [-18.4, -12.3, -7.9], "CCSD(T)": [-18.5, -12.3, -8.0]}}}}, "simulated_growth": {"about": "Simulated every 25 °C. Growth is the metal's atoms a nm² in the last cycle, and counts from 0.15. It's unlimited, as in chemical vapour deposition, if it's over 30 or if a dose of the precursor by itself still deposits over a quarter as much after 200 to 1,900 s of it, on the shared steps, which lack any traps or routes that this cycle's add. That deposit may then still be changing, by tenfold or more. What one reactant deposits otherwise is named at about that share, and etching is a net loss of the metal. Such rates assume an endless supply of gas. Self-limited growth needn't be saturated, since the cycle may clear the residues that stop a reactant by itself. A window is where growth is self-limited, the metal's share of the deposit is within 9 at.% of the film's, the precursor doesn't go on depositing with its residues, and no foreign solid is named. One is named only if it's favoured at the end of every dose (in unlimited growth, of the precursor's), among the elements and the incomplete set of compounds, nearly all binary, that were calculated. The face also has to hold over one atom a nm² of each of its foreign elements, even if only in whole ligands, so a solid may be favoured within a window too. Of several, the one that gains most for each of its atoms is named, though another may be more stable. Where the cycles swing, and no solid passes that test in all of them, one that passes it in over half of them is named. All four functionals put every checked deposition from a halide, a carbonyl or RuO4 too far uphill, by about half of its enthalpy's mean size, so a lack of growth, or etching, may be false even where they agree.", "doubt": "IrF4 leaves as fast as its vapour pressure in the model allows at 50 °C in optB88-vdW. That rate is an upper bound, and the pressure can be several powers of ten off, so any etching, onset or end of growth there is unsure. Up to 400 °C the film is etched as IrF4 in only some functionals (325 to 400 °C in RPBE), so that may be their error.", "rev-vdW-DF2": {"outcomes": {"50 to 250 °C": "no growth of Ir", "275 to 425 °C": "no growth of Ir, with solid IrF3 favoured", "450 to 475 °C": "no growth of Ir", "500 to 650 °C": "no growth of Ir, with solid C favoured"}, "°C": [100, 150, 200, 250, 300, 350, 400], "Ir in a cycle": [0, 0, 0, 0, 0, 0, 0], "Ir from the precursor alone": [0, 0, 0, 0, 0, 0, 0], "at_400_°C_where_the_cycles_give_no_growth": {"left_on_each_nm2": {"F*": 16}}}, "r²SCAN+rVV10": {"outcomes": {"50 °C": "no growth of Ir", "75 to 425 °C": "no growth of Ir, with solid IrF3 favoured", "450 to 650 °C": "no growth of Ir, with solid C favoured"}, "°C": [100, 150, 200, 250, 300, 350, 400], "Ir in a cycle": [0, 0, 0, 0, 0, 0, 0], "Ir from the precursor alone": [0, 0, 0, 0, 0, 0, 0], "at_400_°C_where_the_cycles_give_no_growth": {"left_on_each_nm2": {"F*": 16}}}, "optB88-vdW": {"outcomes": {"50 °C": "no growth of Ir", "75 to 425 °C": "no growth of Ir, with solid IrF3 favoured", "450 to 475 °C": "no growth of Ir", "500 to 625 °C": "no growth of Ir, with solid C favoured", "650 °C": "etching, with solid C favoured"}, "°C": [100, 150, 200, 250, 300, 350, 400], "Ir in a cycle": [0, 0, 0, 0, 0, 0, 0], "Ir from the precursor alone": [0, 0, 0, 0, 0, 0, 0], "where_the_layer_swings_from_cycle_to_cycle_so_that_the_last_ones'_mean_is_given": "50 °C", "at_400_°C_where_the_cycles_give_no_growth": {"left_on_each_nm2": {"F*": 16}}}, "RPBE": {"outcomes": {"50 to 300 °C": "no growth of Ir", "325 to 625 °C": "etching", "650 °C": "etching, with solid C favoured"}, "°C": [100, 150, 200, 250, 300, 350, 400], "Ir in a cycle": [0, 0, 0, 0, 0, -2.1, -4.2], "Ir from the precursor alone": [0, 0, 0, 0, 0, -0.47, -4.4], "still_changing_in_the_last_cycle": "575 °C", "at_300_°C_where_the_cycles_give_no_growth": {"left_on_each_nm2": {"F*": 16}}}, "rev-vdW-DF2, if every adsorbate crowds every other": {"50 to 250 °C": "no growth of Ir", "275 to 425 °C": "no growth of Ir, with solid IrF3 favoured", "450 to 500 °C": "no growth of Ir", "525 to 650 °C": "no growth of Ir, with solid C favoured"}, "rev-vdW-DF2, if a metal atom can join or leave the film with one halogen, as at a kink": {"50 to 75 °C": "no growth of Ir", "100 to 450 °C": "no growth of Ir, with solid C favoured", "475 to 650 °C": "etching, with solid C favoured"}}, "one_simulated_cycle": {"about": "Cycle 16 of rev-vdW-DF2's simulation at 400 °C, on each nm². Only the largest amounts are given.", "doses": [{"dose": "IrF6", "gases_given_off_less_taken_up": {}, "left_after_its_purge": {"F*": 16}}, {"dose": "chd", "gases_given_off_less_taken_up": {}, "left_after_its_purge": {"F*": 16}}]}, "simulated_window_up_to_400_°C": {"rev-vdW-DF2": "none", "r²SCAN+rVV10": "none", "optB88-vdW": "none", "RPBE": "none", "agreement": "No functional has one.", "rev-vdW-DF2, if every adsorbate crowds every other": "none", "rev-vdW-DF2, if a metal atom can join or leave the film with one halogen, as at a kink": "none"}}